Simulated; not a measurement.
{"formula": "Ce2Sn5", "space_group": "Cmmm", "property": "altermagnetism and spin splitting", "method": {"name": "r²SCAN", "program": "dft", "known_error": "Its classing of a given order agreed with a second analysis for all 137 antiferromagnets in our tests, so it is as sure as the calculated order and structure."}, "notes": ["The values leave out spin–orbit coupling.", "The remaining notes are on the crystal's structure and ground state.", "r²SCAN leaves the 4f electron of trivalent Ce at the Fermi level, which can make an insulator a metal. A partly filled 4f shell has several states in r²SCAN, and a calculation can end in one that is up to 0.1 eV per atom above the lowest.", "r²SCAN can give a metal moments that are too large, or that the real one lacks, and can choose the wrong order."], "caution": "The crystal's structure or ground state is in some doubt; see the notes after the results.", "structure": {"cell": {"a": 4.575, "b": 35.619, "c": 4.689}, "sites": [["Ce", "4i", 0, 0.2983, 0], ["Ce", "4i", 0, 0.4322, 0], ["Sn", "2a", 0, 0, 0], ["Sn", "2c", 0.5, 0, 0.5], ["Sn", "4i", 0, 0.1361, 0], ["Sn", "4j", 0, 0.0712, 0.5], ["Sn", "4j", 0, 0.2224, 0.5], ["Sn", "4j", 0, 0.363, 0.5]], "relaxed_in": "r²SCAN", "starting_structure": "a calculated one from the Materials Project"}, "values": {"is_altermagnet": false, "largest_spin_moment_within_a_sphere_μB": 0.99}, "ground_state": {"method": "r²SCAN", "program": "dft", "energy_above_hull_meV_per_atom": 0, "magnetic_order": "antiferromagnetic", "kind_of_order_is_decided_in_this_method": false}, "notes_on_the_results": {"notes": ["In the calculated order, spins are opposed in half of the Ce1–Ce1 pairs at 4.13 Å and in all at 4.57 Å. An element's sites are numbered as they come in the structure. The real crystal's pattern can be another.", "It isn't an altermagnet, since a translation takes one spin's atoms to the other's, which makes the two spins' bands the same at every k-point. None of the orders that were searched is one.", "The remaining notes are on the crystal's structure and ground state.", "Learned potentials relaxed some other structures of this formula and put them higher, and DFT didn't calculate them, so one may still be lower.", "The magnetic order is undecided, since the lowest states are too close to rank with confidence."]}}